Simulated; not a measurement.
{"series": "The ions of Ir(Me-amd)(C2H4)ₙ, in the gas", "what_changes": "the number of C2H4 ligands, n", "about": "These values are gathered from the members' own records, and the series may have further members that aren't given here. A pair of members is compared in the methods that have both. The methods disagree on it if two put it in opposite orders, each by more than any stated margin, and it's otherwise too close to tell if one is within that margin. Signs are counted likewise. A percentage is null where the mean size is within the margin. Agreement between methods doesn't show that they're right.", "quantities": [{"quantity": "the vertical ionisation energy, in eV", "methods_and_checks": ["Single points in PySCF, in a triple-zeta basis with diffuse functions (quadruple zeta for CCSD(T)), on ωB97X-D3(BJ) structures, with a shared spin–orbit shift and, unless the value is vertical, zero-point energy. A member may never have been made. The check that follows covers only the members that are marked as within it. On 24 measured vertical ionisation energies of transition metals' compounds (d⁰ and d¹⁰ halides and oxides, metallocenes and two carbonyls), ωB97M-V is off by a mean of 0.22 eV (2.3%), which passes the limit of 5% that was set beforehand, as do its trends."], "members": [{"member": "Ir(Me-amd)", "ωB97M-V": 6.08, "PBE0-D3(BJ)": 6.05, "r²SCAN-D4": 6.01, "B2GP-PLYP-D3(BJ)": 6.18, "CCSD(T)": 6.2}, {"member": "Ir(Me-amd)(C2H4)", "note": "In B2GP-PLYP-D3(BJ), Ir(Me-amd)(C2H4)⁺ at the neutral's structure slid away from the electronic state that it started in.", "ωB97M-V": 6.41, "PBE0-D3(BJ)": 6.32, "r²SCAN-D4": 6.22, "B2GP-PLYP-D3(BJ)": 6.63}, {"member": "Ir(Me-amd)(C2H4)2", "ωB97M-V": 6.88, "PBE0-D3(BJ)": 6.81, "r²SCAN-D4": 6.75, "B2GP-PLYP-D3(BJ)": 7.1}], "agreement": {"margin": 0.05, "all methods": {"on_each_member's_sign": {"agree": 3, "disagree": 0}, "on_each_pair's_order": {"agree": 3, "disagree": 0}}, "PBE0-D3(BJ) against ωB97M-V": {"on_each_member's_sign": {"agree": 3, "disagree": 0}, "on_each_pair's_order": {"agree": 3, "disagree": 0}, "mean_difference": -0.0633, "mean_absolute_difference_as_percent_of_the_mean_size": 1.0, "mean_absolute_difference_in_changes_between_members_as_percent_of_their_mean_size": 7.5}, "r²SCAN-D4 against ωB97M-V": {"on_each_member's_sign": {"agree": 3, "disagree": 0}, "on_each_pair's_order": {"agree": 3, "disagree": 0}, "mean_difference": -0.13, "mean_absolute_difference_as_percent_of_the_mean_size": 2.0, "mean_absolute_difference_in_changes_between_members_as_percent_of_their_mean_size": 15.0}, "B2GP-PLYP-D3(BJ) against ωB97M-V": {"on_each_member's_sign": {"agree": 3, "disagree": 0}, "on_each_pair's_order": {"agree": 3, "disagree": 0}, "mean_difference": 0.18, "mean_absolute_difference_as_percent_of_the_mean_size": 2.8, "mean_absolute_difference_in_changes_between_members_as_percent_of_their_mean_size": 15.0}}}, {"quantity": "the adiabatic ionisation energy, in eV", "methods_and_checks": ["Single points in PySCF, in a triple-zeta basis with diffuse functions (quadruple zeta for CCSD(T)), on ωB97X-D3(BJ) structures, with a shared spin–orbit shift and, unless the value is vertical, zero-point energy. A member may never have been made. Each ion has the lowest form that any start reached. Other isomers weren't searched for, and may lie lower. The check that follows covers only the members that are marked as within it. On 23 measured adiabatic ionisation energies of transition metals' compounds (small oxides, carbonyls, Cp compounds and three monofluorides), ωB97M-V is off by a mean of 0.22 eV (2.9%), which passes the limit of 5% that was set beforehand, as do its trends."], "members": [{"member": "Ir(Me-amd)", "ωB97M-V": 6.01, "PBE0-D3(BJ)": 5.94, "r²SCAN-D4": 5.9, "B2GP-PLYP-D3(BJ)": 6.06, "CCSD(T)": 6.11}, {"member": "Ir(Me-amd)(C2H4)", "ωB97M-V": 6.21, "PBE0-D3(BJ)": 6.12, "r²SCAN-D4": 6.04, "B2GP-PLYP-D3(BJ)": 6.24}, {"member": "Ir(Me-amd)(C2H4)2", "ωB97M-V": 6.57, "PBE0-D3(BJ)": 6.51, "r²SCAN-D4": 6.43, "B2GP-PLYP-D3(BJ)": 6.85}], "agreement": {"margin": 0.05, "all methods": {"on_each_member's_sign": {"agree": 3, "disagree": 0}, "on_each_pair's_order": {"agree": 3, "disagree": 0}}, "PBE0-D3(BJ) against ωB97M-V": {"on_each_member's_sign": {"agree": 3, "disagree": 0}, "on_each_pair's_order": {"agree": 3, "disagree": 0}, "mean_difference": -0.0733, "mean_absolute_difference_as_percent_of_the_mean_size": 1.2, "mean_absolute_difference_in_changes_between_members_as_percent_of_their_mean_size": 5.4}, "r²SCAN-D4 against ωB97M-V": {"on_each_member's_sign": {"agree": 3, "disagree": 0}, "on_each_pair's_order": {"agree": 3, "disagree": 0}, "mean_difference": -0.14, "mean_absolute_difference_as_percent_of_the_mean_size": 2.2, "mean_absolute_difference_in_changes_between_members_as_percent_of_their_mean_size": 10.7}, "B2GP-PLYP-D3(BJ) against ωB97M-V": {"on_each_member's_sign": {"agree": 3, "disagree": 0}, "on_each_pair's_order": {"agree": 3, "disagree": 0}, "mean_difference": 0.12, "mean_absolute_difference_as_percent_of_the_mean_size": 1.9, "mean_absolute_difference_in_changes_between_members_as_percent_of_their_mean_size": 44.6}}}, {"quantity": "the adiabatic electron affinity, in eV", "methods_and_checks": ["Single points in PySCF, in a triple-zeta basis with diffuse functions (quadruple zeta for CCSD(T)), on ωB97X-D3(BJ) structures, with a shared spin–orbit shift and, unless the value is vertical, zero-point energy. A member may never have been made. Each ion has the lowest form that any start reached. Other isomers weren't searched for, and may lie lower. The check that follows covers only the members that are marked as within it. On 36 measured adiabatic electron affinities of transition metals' compounds (mostly oxides and carbonyls, with only two halides), ωB97M-V is off by a mean of 0.20 eV (9.8%), which passes the limit of 12% that was set beforehand, as do its trends."], "members": [{"member": "Ir(Me-amd)", "note": "Ir(Me-amd)⁻ has 1 stretched or broken Ir–N bond (3.11 Å). So this value isn't comparable with an intact ion's. In the reference determinant of CCSD(T), Ir(Me-amd)⁻ is a mixture of spins (⟨S²⟩ is 0.94, against 0.75 for a pure doublet), which makes CCSD(T) and B2GP-PLYP-D3(BJ) less sure.", "ωB97M-V": 0.84, "PBE0-D3(BJ)": 0.78, "r²SCAN-D4": 0.9, "B2GP-PLYP-D3(BJ)": 0.63, "CCSD(T)": 0.83}, {"member": "Ir(Me-amd)(C2H4)", "ωB97M-V": 0.97, "PBE0-D3(BJ)": 0.89, "r²SCAN-D4": 0.95, "B2GP-PLYP-D3(BJ)": 0.87}, {"member": "Ir(Me-amd)(C2H4)2", "ωB97M-V": 0.01, "PBE0-D3(BJ)": -0.04, "r²SCAN-D4": 0.02, "B2GP-PLYP-D3(BJ)": -0.23}], "agreement": {"margin": 0.05, "all methods": {"on_each_member's_sign": {"agree": 2, "disagree": 0, "too_close_to_tell": 1}, "on_each_pair's_order": {"agree": 2, "disagree": 0, "too_close_to_tell": 1}}, "PBE0-D3(BJ) against ωB97M-V": {"on_each_member's_sign": {"agree": 2, "disagree": 0, "too_close_to_tell": 1}, "on_each_pair's_order": {"agree": 3, "disagree": 0}, "mean_difference": -0.0633, "mean_absolute_difference_as_percent_of_the_mean_size": 10.4, "mean_absolute_difference_in_changes_between_members_as_percent_of_their_mean_size": 3.1}, "r²SCAN-D4 against ωB97M-V": {"on_each_member's_sign": {"agree": 2, "disagree": 0, "too_close_to_tell": 1}, "on_each_pair's_order": {"agree": 2, "disagree": 0, "too_close_to_tell": 1}, "mean_difference": 0.0167, "mean_absolute_difference_as_percent_of_the_mean_size": 4.9, "mean_absolute_difference_in_changes_between_members_as_percent_of_their_mean_size": 8.3}, "B2GP-PLYP-D3(BJ) against ωB97M-V": {"on_each_member's_sign": {"agree": 2, "disagree": 0, "too_close_to_tell": 1}, "on_each_pair's_order": {"agree": 3, "disagree": 0}, "mean_difference": -0.183, "mean_absolute_difference_as_percent_of_the_mean_size": 30.2, "mean_absolute_difference_in_changes_between_members_as_percent_of_their_mean_size": 14.6}}}, {"quantity": "the peak of the total cross section for ionisation by electrons, in Å²", "methods_and_checks": ["The binary-encounter-Bethe (BEB) model, on PySCF's Hartree–Fock orbitals with its threshold moved to DFT's ionisation energy, or on G₀W₀'s levels from ωB97X-D3(BJ). Both have core potentials beyond Ne. On 1 measured peak cross section of a transition metal's compound, BEB on Hartree–Fock's levels is off by 0.30 Å² (2.0%), but that is too few to judge."], "members": [{"member": "Ir(Me-amd)", "BEB on Hartree–Fock's levels": 23.0, "BEB on G₀W₀'s levels": 27.2}, {"member": "Ir(Me-amd)(C2H4)", "BEB on Hartree–Fock's levels": 27.0, "BEB on G₀W₀'s levels": 31.9}, {"member": "Ir(Me-amd)(C2H4)2", "BEB on Hartree–Fock's levels": 31.6, "BEB on G₀W₀'s levels": 37.1}], "agreement": {"BEB on G₀W₀'s levels against BEB on Hartree–Fock's levels": {"on_each_member's_sign": {"agree": 3, "disagree": 0}, "on_each_pair's_order": {"agree": 3, "disagree": 0}, "mean_difference": 4.87, "mean_absolute_difference_as_percent_of_the_mean_size": 17.9, "mean_absolute_difference_in_changes_between_members_as_percent_of_their_mean_size": 15.1}}}, {"quantity": "the mean static electronic polarisability, in Å³", "methods_and_checks": ["ωB97M-V without its VV10 term, in PySCF, with all electrons in x2c-TZVPPall and diffuse functions. The polarisability is the electronic part alone, from the dipole in small static fields. The check that follows covers only the members that are marked as within it. On 16 measured polarisabilities (of hydrides, halides, three metallocenes and OsO4), ωB97M-V is off by a mean of 0.31 Å³ (3.6%), which passes the limit of 6% that was set beforehand, as do its trends."], "members": [{"member": "Ir(Me-amd)", "ωB97M-V": 17.6}, {"member": "Ir(Me-amd)(C2H4)", "ωB97M-V": 19.7}, {"member": "Ir(Me-amd)(C2H4)2", "ωB97M-V": 22.7}]}]}